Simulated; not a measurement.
{"formula": "Ca5V3O12F", "space_group": "P-1", "property": "band gap", "method": {"name": "HSE06, without phonons or spin–orbit coupling, but for the values that name the coupling", "program": "dft"}, "notes": ["Coordinates of k are in the reciprocal axes of the conventional cell."], "values": {"band_gap_eV": 5.54, "gap_type": "direct", "valence_top_at": "zone-boundary point k = (0.5, −0.5, 0)", "conduction_bottom_at": "zone-boundary point k = (0.5, −0.5, 0)", "least_direct_gap_eV": 5.54, "band_gap_with_spin_orbit_eV": 5.54}, "structure": {"cell": {"a": 6.992, "b": 9.619, "c": 9.676, "alpha": 119.82, "beta": 91.01, "gamma": 90.43}, "sites": [["Ca", "2i", 0.0029, 0.1609, 0.3061], ["Ca", "2i", 0.2393, 0.7348, 0.0028], ["Ca", "2i", 0.2502, 0.2591, 0.7564], ["Ca", "2i", 0.2613, 0.4971, 0.2436], ["Ca", "2i", 0.4981, 0.1613, 0.3474], ["V", "2i", 0.2386, 0.524, 0.6322], ["V", "2i", 0.2417, 0.8692, 0.3961], ["V", "2i", 0.2705, 0.1018, 0.9727], ["O", "2i", 0.0413, 0.6038, 0.7451], ["O", "2i", 0.0631, 0.1502, 0.9153], ["O", "2i", 0.0732, 0.7233, 0.2985], ["O", "2i", 0.2131, 0.9703, 0.5997], ["O", "2i", 0.2219, 0.3216, 0.5118], ["O", "2i", 0.2453, 0.9879, 0.3118], ["O", "2i", 0.2792, 0.1924, 0.176], ["O", "2i", 0.2749, 0.8955, 0.8746], ["O", "2i", 0.2748, 0.6247, 0.529], ["O", "2i", 0.4157, 0.5618, 0.7686], ["O", "2i", 0.4474, 0.1696, 0.9018], ["O", "2i", 0.452, 0.7714, 0.3664], ["F", "2i", 0.2462, 0.4919, 1.0016]], "relaxed_in": "r²SCAN", "starting_structure": "a measured one from the Crystallography Open Database"}, "ground_state": {"method": "r²SCAN", "program": "dft", "energy_above_hull_meV_per_atom": 0, "band_gap_eV": 4.29, "magnetic_order": "none"}, "notes_on_the_results": {"notes": ["The conduction bands are as low at a point near k = (0.44, 0, 0.33), to within 0.01 eV.", "Spin–orbit coupling doesn't change the gap in r²SCAN on this structure, and so is taken not to change HSE06's."], "on_the_method": {"known_error": "In our tests on 35 oxides of early transition metals to which it gave over 4 eV, HSE06's gap was always wider than the measured one, mostly an edge of absorption, by 1.0 eV on average."}}, "run_times": {"this_property": ["HSE06 single point with band energies (42 atoms, 12 k-points, bands at 7 k-points): 91 s on 16 vCPUs (AMD EPYC).", "r²SCAN+SOC single point with band energies (42 atoms, 24 k-points, with a search for the band edges over many further k-points): 77 s on 16 vCPUs (AMD EPYC).", "Together these used 45 vCPU-minutes.", "Of these, the runs added for a study of the band edges with spin–orbit coupling (methods run: r²SCAN+SOC) used 21 vCPU-minutes.", "A calculation may also rest on runs that weren't added for it."]}}